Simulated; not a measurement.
{"formula": "Ca2Pd3Ga", "space_group": "R-3m", "property": "relaxed structure and formation energy", "method": {"name": "r²SCAN", "program": "dft", "known_error": "On alloys and other crystals with few anions or none in our tests, it missed measured formation enthalpies by 0.05 eV per atom and volumes by 1.5% on average. Its competing phases and elements may have used any of our builds. Put on one zero, their energies agreed within 0.13 meV per atom in nine of ten, but about one magnetic run in fifty ended in another state."}, "notes": ["A learned potential took the relaxation's first steps, and DFT finished it. No distortion of lower symmetry was looked for, except any that an order of spins or orbitals brings, so the crystal may be unstable against one.", "The hull is built from a list of measured and predicted phases of these elements, in the same method. Most of those were relaxed by a learned potential and then loosely by DFT, which in a few left the potential's cell as it was.", "In our tests the cohesive energies of 22 transition metals missed by 0.4 eV per atom on average, and a compound carries its elements' errors in proportion.", "The states at the Fermi level are averaged over about 0.1 eV.", "The formation energy is relative to fcc Ca, fcc Pd (ferromagnetic in r²SCAN, unlike the real metal; the moments lower that metal by about 10 meV per Pd atom) and α-Ga.", "Our list of phases has no other structure of this formula, so none was compared."], "structure": {"cell": {"a": 5.624, "c": 12.314}, "sites": [["Ca", "6c", 0, 0, 0.372], ["Pd", "9d", 0.5, 0, 0.5], ["Ga", "3a", 0, 0, 0]], "relaxed_in": "r²SCAN", "before_relaxation": {"source": "a calculated one from the Alexandria database", "space_group": "R-3m", "cell": {"a": 5.683, "c": 12.386}, "sites": [["Ca", "6c", 0, 0, 0.372], ["Pd", "9d", 0.5, 0, 0.5], ["Ga", "3a", 0, 0, 0]]}}, "values": {"formation_energy_eV_per_atom": -0.809, "energy_above_hull_meV_per_atom": 0, "cohesive_energy_eV_per_atom": 4.03, "band_gap_eV": 0.0, "states_at_fermi_level_per_eV_per_atom": 0.42, "unenhanced_sommerfeld_coefficient_mJ_per_K2_per_mol_of_atoms": 0.98, "density_g_per_cm3": 6.93, "volume_Å3_per_atom": 18.74, "magnetic_order": "none", "dimensions_of_bonding": 3, "is_polar": false, "nearest_neighbours_Å": {"Pd–Ga": 2.62, "Ca–Pd": 3.0}, "neighbours": {"Ca": "9 Pd (3 at 3.00 and 6 at 3.22 Å), 4 Ca (1 at 3.15 and 3 at 3.38 Å) and 3 Ga at 3.28 Å", "Pd": "2 Ga at 2.62 Å, 4 Pd at 2.81 Å and 6 Ca (2 at 3.00 and 4 at 3.22 Å) [icosahedron]", "Ga": "6 Pd at 2.62 Å and 6 Ca at 3.28 Å [icosahedron]"}, "lowest_mixture_of_other_formulas": [{"formula": "Ca2Pd2Ga", "space_group": "C2/c", "share_of_atoms": 0.5, "formation_energy_eV_per_atom": -0.8, "structure_is_from": "the Materials Project"}, {"formula": "CaPd2", "space_group": "Fd-3m", "share_of_atoms": 0.3, "formation_energy_eV_per_atom": -0.716, "structure_is_from": "the Materials Project"}, {"formula": "CaPd3Ga2", "space_group": "Imma", "share_of_atoms": 0.2, "formation_energy_eV_per_atom": -0.818, "structure_is_from": "our own calculations"}], "energy_above_that_mixture_meV_per_atom": -31}, "notes_on_the_results": {"notes": ["The relaxed crystal is itself among the listed phases, one from Alexandria.", "No lower state came from starting with parallel spins."]}, "run_times": {"relaxation_and_ground_state": ["The learned potential PET-MAD, first guess at the structure, which DFT may not use (6 atoms): 14 s on 4 vCPUs (AMD EPYC).", "r²SCAN single point, 5 runs (6 atoms): from 8 s (80 k-points, spin-polarised) to 13 s (784 k-points) on 4 vCPUs (AMD EPYC), summing to 53 s.", "r²SCAN relaxation (6 atoms, 7×7×7 k-mesh, 4 steps): 11 s on 4 vCPUs (AMD EPYC).", "r²SCAN relaxation (6 atoms, 784 k-points, 4 steps): 8 s on 16 vCPUs (AMD EPYC).", "r²SCAN single point with band energies (6 atoms, 500 k-points, bands at 247 k-points): 22 s on 4 vCPUs (AMD EPYC).", "Together these used 8.8 vCPU-minutes."]}}